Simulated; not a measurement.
{"formula": "PoCl", "space_group": "C2/m", "property": "refractive index and optical absorption", "method": {"name": "r²SCAN+rVV10 by independent particles, moved to HSE06's gap, without excitons, local fields, phonons or spin–orbit coupling", "program": "dft", "known_error": "In our tests on 54 crystals with direct gaps over 1.2 eV, it missed the refractive index measured below the gap by 3% on average, while Abbe numbers were about a quarter too high, and absorption near the edge was often only half the measured."}, "notes": ["Local fields would lower the index and the absorption most for light polarised perpendicular to its chains. If p, d or f levels of Po form a band edge, spin–orbit coupling mixes them, which can brighten a weak or forbidden transition, though not one that parity forbids, and can shrink the spread between polarisations.", "The onsets share the error of HSE06's gap. We have no test against measurement on compounds of Po or At, and in our tests on 56 of Tl, Pb or Bi, HSE06 without spin–orbit coupling missed the measured gap by 0.5 eV on average, and was usually too wide.", "Coordinates of k are in the reciprocal axes of the conventional cell.", "The remaining notes are on the crystal's structure and ground state.", "Nearly all the compounds of Po from which the hull is built are copies of like elements' compounds, so a missing competing phase is likelier than usual.", "The ground state's two gaps alone don't show whether spin–orbit coupling has inverted the bands.", "Without spin–orbit coupling, the gap in r²SCAN+rVV10 of a compound of Pb, Bi or Po can be far wider than the real one, as it is in PbTe and Bi₂Te₃."], "caution": "Some of these results are doubtful; see the notes after them.", "structure": {"cell": {"a": 13.65, "b": 4.249, "c": 10.244, "beta": 124.6}, "sites": [["Po", "4i", 0.0702, 0, 0.345], ["Po", "4i", 0.2994, 0, 0.7124], ["Cl", "4i", 0.1084, 0, 0.9453], ["Cl", "4i", 0.363, 0, 0.3198]], "relaxed_in": "r²SCAN+rVV10", "starting_structure": "a guess, made by putting other elements into another crystal's structure, with its cell estimated from like compounds, by learned potentials and a fit to DFT's volumes"}, "values": {"refractive_index_at_long_wavelengths": 3.26, "electronic_permittivity": 10.6, "refractive_index_at_589_nm": 4.27, "refractive_index_at_589_nm_by_polarisation": {"at 19° from c": 3.72, "at 16° from a": 4.26, "along b": 4.76}, "birefringence_at_long_wavelengths": 0.412, "birefringence_at_589_nm": 1.036, "abbe_number": null, "onset_of_direct_absorption_at_1_per_μm_eV": 1.75, "onset_above_band_gap_eV": 0.74, "onset_of_direct_absorption_at_10_per_μm_eV": 2.19, "direct_absorption_at_589_nm_per_μm": 6.0, "efficiency_of_an_ideal_solar_cell_0.5_μm_thick_by_direct_absorption_percent": 18.1}, "ground_state": {"method": "r²SCAN+rVV10", "program": "dft", "energy_above_hull_meV_per_atom": 19, "magnetic_order": "none"}, "notes_on_the_results": {"notes": ["Every transition is moved up by 0.36 eV, which makes the least direct gap 1.02 eV, as in HSE06. That is also its band gap, to within 0.02 eV.", "The transition across r²SCAN+rVV10's least direct gap, at the zone-boundary point k = (1, 0, 0), is forbidden or nearly so: its Kane energy 2|p|²/m is under 0.01 eV. The first transition at that point whose mean Kane energy is 1 eV or more lies 1.07 eV higher.", "Direct absorption that is under 1 per μm, but can still matter in a thick piece, begins at the least direct gap of 1.02 eV.", "Some polarisation reaches 1 per μm at 1.69 eV, and at 1.80 eV all of them do, a spread of 0.12 eV. The first polarisation lies perpendicular to the ab plane and the last at 22° from c, 59° apart.", "Up to 8 eV, the mean ε₂, smoothed by 0.1 eV, has a peak of 24 at 3.5 eV.", "Light of 589 nm lies above the direct gap, so the index there is the real part of a complex one, which we haven't tested and which can change fast with the wavelength. The mean index rises by 0.7766 from 656 to 486 nm, for an Abbe number of 4.2, which doesn't count, since the crystal absorbs at or near those wavelengths.", "Sunlight (AM1.5G) offers 47.8 mA/cm² above the band gap of 1.01 eV, of which a film 500 nm thick on a mirror, with no reflection at its front, absorbs 27.9. With only the radiative loss of a perfect absorber with that gap, a film's efficiency would be 18.1%.", "Spin–orbit coupling, which is left out, narrows the least direct gap by 0.23 eV, and may move the onsets by as much. The absorption at 589 nm could then be much stronger.", "Spin–orbit coupling may invert these bands, which would make this spectrum's edge false."]}, "run_times": {"this_property": ["HSE06 single point with band energies (8 atoms, 81 k-points, bands at 7 k-points): 40 s on 16 vCPUs (AMD EPYC).", "r²SCAN+rVV10 single point with independent-particle optics, 2 runs (8 atoms, 144 k-points): 27 s (1 k-point for the optics, 14 empty bands) and 9.6 min (44 empty bands, k·p interpolation between the k-points) on 4 vCPUs (AMD EPYC).", "Together these used 51 vCPU-minutes."]}}